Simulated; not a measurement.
{"formula": "CaYbBr4", "space_group": "Cmmm", "property": "electric field gradients and quadrupole couplings", "method": {"name": "r²SCAN+rVV10", "program": "dft", "known_error": "In our tests on 74 crystals, 83 quadrupole couplings of various elements lay typically 10% from the measured ones, and within 25% four times in five, though small ones can be far off."}, "notes": ["The gradients are for atoms at rest. Vzz is the tensor's principal value of largest size. A coupling is the size of eQVzz/h, for the isotope's tabulated quadrupole moment Q (Stone, IAEA, INDC(NDS)-0833, 2021). A site's number counts its element's sites in the structure's order.", "Spin–orbit coupling is left out, which can move the gradients at and beside Yb. In our tests it moved some heavy elements' by next to nothing, and Bi's in Bi₂Se₃ by over half.", "The remaining notes are on the crystal's structure and ground state.", "r²SCAN binds trivalent Yb too weakly, by about 0.6 eV for each Yb atom beyond its usual error, and divalent YbCl₂ by 0.4, in our tests against measurement.", "r²SCAN puts ytterbium's filled 4f states too high, so the real gap may be much wider than r²SCAN's.", "With spin–orbit coupling a gap in r²SCAN+rVV10 is usually too narrow, so it needn't be nearer the real one than the gap without."], "caution": "Some of these results are doubtful; see the notes after them.", "structure": {"cell": {"a": 9.579, "b": 9.564, "c": 4.309}, "sites": [["Ca", "2a", 0, 0, 0], ["Yb", "2c", 0.5, 0, 0.5], ["Br", "4g", 0.3009, 0, 0], ["Br", "4j", 0, 0.1995, 0.5]], "relaxed_in": "r²SCAN+rVV10", "starting_structure": "a calculated one from the Open Quantum Materials Database"}, "values": {"sites": {"Ca": {"Vzz_1e21_V_per_m2": -0.5, "asymmetry": 0.17, "isotope": "43Ca", "quadrupole_coupling_size_MHz": 0.497, "highest_NQR_line_MHz": 0.106}, "Yb": {"Vzz_1e21_V_per_m2": -2.0, "asymmetry": 0.97}, "Br1": {"Vzz_1e21_V_per_m2": -10.7, "asymmetry": 0.48, "Vzz_axis": "along b", "isotope": "79Br", "quadrupole_coupling_size_MHz": 79.5, "highest_NQR_line_MHz": 41.3}, "Br2": {"Vzz_1e21_V_per_m2": -10.6, "asymmetry": 0.54, "Vzz_axis": "along a", "isotope": "79Br", "quadrupole_coupling_size_MHz": 79.0, "highest_NQR_line_MHz": 41.3}}}, "ground_state": {"method": "r²SCAN+rVV10", "program": "dft", "energy_above_hull_meV_per_atom": 18, "magnetic_order": "none"}, "notes_on_the_results": {"notes": ["By Löwdin's projections, Br1's p orbital along the axis of Vzz holds 1.85 electrons, and the two across it 1.78 each on average; Br2's p orbital along the axis of Vzz holds 1.87 electrons, and the two across it 1.79 each on average. These counts move charge from anions to cations, so they compare only between sites with like neighbours, and to about 0.03 electron. In our tests an imbalance of under 0.2 electron followed the gradient poorly.", "Where the asymmetry is near 1, Vzz's sign and axis say little.", "The remaining notes are on the crystal's structure and ground state.", "Another structure of this formula, one from OQMD in space group C2/m, lies 17 meV per atom below the crystal."]}, "run_times": {"this_property": ["r²SCAN+rVV10 single point with electric field gradients (6 atoms, 192 k-points): 14 s on 4 vCPUs (Intel Xeon).", "r²SCAN+rVV10 single point (6 atoms, 192 k-points): 24 s on 4 vCPUs (Intel Xeon).", "Together these used 2.5 vCPU-minutes."]}}